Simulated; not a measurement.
{"formula": "Sr4Ag3In", "space_group": "Pmm2", "property": "orbital make-up of the electronic states", "method": {"name": "r²SCAN, with Löwdin's projections of the states", "program": "our DFT code", "known_error": "In our tests on 61 crystals, our DFT code and VASP agreed within 0.05 eV on a centre and 1 point on a share nine times in ten, but another choice of orbitals often changes a share by 10 to 60% of itself, and typically moves a centre by 0.1 eV, or by 0.3 for an early metal's d and 0.7 for a metal's p."}, "notes": ["Our DFT code projects the states on free atoms' orbitals, made orthogonal by Löwdin's method, and our own script averages over energy, so counts and shares are approximate.", "A shell's centre is the mean energy of the middle 80% of its filled states, over all its element's atoms, and its marks are the means around their 10% and 90% points. Its count includes its share of the bonds, so a formally empty shell has one too.", "Energies are from the Fermi level, and states are counted down to −12 eV, or −17 for In 5s and In 5p. A shell may have gaps between its marks, so its centre is a mean and needn't be a level. Weight in a distant band can pull a mark far out, and the centre too.", "Densities of states are of both spins, and are converged to about 5%, except beside narrow peaks and in dips. Those at the Fermi level are averaged over about 0.1 eV, so beside a steep edge they take in its tail.", "The rest of the states lies in shells that aren't named, such as most elements' outer s, or in no orbital, as between the atoms. Most metals' empty p shells aren't projected on, so their neighbours' counts and shares take in part of that weight.", "The empty d shell of Sr is projected on for the shares, and not for the counts.", "The d shell of Sr is wide enough to take in part of the neighbours' states, so its weight at the Fermi level can be too high.", "These states are calculated without spin–orbit coupling, which would split In 5p."], "structure": {"cell": {"a": 4.445, "b": 4.897, "c": 12.04}, "sites": [["Sr", "1a", 0, 0, 0], ["Sr", "1b", 0, 0.5, 0.2896], ["Sr", "1c", 0.5, 0, 0.5036], ["Sr", "1d", 0.5, 0.5, 0.7796], ["Ag", "1a", 0, 0, 0.707], ["Ag", "1b", 0, 0.5, 0.5759], ["Ag", "1c", 0.5, 0, 0.2102], ["In", "1d", 0.5, 0.5, 0.0744]], "relaxed_in": "r²SCAN", "starting_structure": "a calculated one from the Alexandria database"}, "values": {"filled_shells": {"Ag 4d": {"electrons_per_atom": 9.9, "centre_eV": -4.99, "lower_mark_eV": -5.5, "upper_mark_eV": -4.5}, "In 5s": {"electrons_per_atom": 1.7, "centre_eV": -5.3, "lower_mark_eV": -6.4, "upper_mark_eV": -2.1}, "In 5p": {"electrons_per_atom": 3.1, "centre_eV": -1.3, "lower_mark_eV": -3.5, "upper_mark_eV": -0.2}}, "states_at_the_fermi_level_per_eV_per_atom": 0.69, "mean_states_per_eV_per_atom_in_ranges_from_the_fermi_level": {"−1.5 to 0 eV": 0.47, "−0.3 to 0 eV": 0.56, "0 to 0.3 eV": 0.72, "0 to 1.5 eV": 0.83}, "shares_at_the_fermi_level_percent": {"Sr 4d": 49, "In 5p": 21, "Ag 4d": 1, "the rest": 28}, "states_at_the_fermi_level_per_eV_per_atom_of_its_element": {"Sr 4d": 0.68, "Ag 4d": 0.027, "In 5s": 0.021, "In 5p": 1.17}}, "ground_state": {"method": "r²SCAN", "program": "our DFT code", "energy_above_hull_meV_per_atom": 27, "magnetic_order": "none"}, "notes_on_the_results": {"notes": ["Within 1.5 eV of the Fermi level the density of states, per eV and atom and averaged over about 0.1 eV, is highest (1.02) at +1.30 eV. Within 1.5 eV of the Fermi level it is lowest (0.19) at the lower end of that range."]}, "run_times": {"this_property": ["Our DFT code, r²SCAN single point with density of states, 2 runs (8 atoms, 168 k-points, 1,260-point k-mesh for the density of states): 45 to 55 s each on 16 vCPUs (AMD EPYC).", "Of these, the runs added for the analysis of the shells (methods run: r²SCAN) used 12 vCPU-minutes.", "Of these, the runs added for the analysis of the Fermi level (methods run: r²SCAN) used 15 vCPU-minutes.", "A calculation may also rest on runs that weren't added for it."]}}